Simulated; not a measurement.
{"series": "ZrO2 with n Ge on cation sites and n Ce on cation sites, in a cell of 32 formula units, stress-free", "what_changes": "the number n", "about": "These values are gathered from the members' own records, and the series may have further members that aren't given here. A pair of members is compared in the methods that have both. The methods disagree on it if two put it in opposite orders, each by more than any stated margin, and it's otherwise too close to tell if one is within that margin. Signs are counted likewise. A percentage is null where the mean size is within the margin. Agreement between methods doesn't show that they're right.", "quantities": [{"quantity": "the monoclinic (P2₁/c) phase's energy over the polar phase's, in meV per formula unit", "methods_and_checks": ["DFT, from structures that the learned potential PET-MAD proposed. Each semilocal functional has its own relaxations, and any other method is a single point on those of r²SCAN+rVV10. The nearest checks against measurements follow, for r²SCAN+rVV10. The tetragonal phase's energy over the monoclinic's at 0 K, against the heats of that change in hot HfO2 and ZrO2: 28% too high on 2 values (mark 30%); the change is 98% off. This missed our marks. Whether the dopants with which one lab found a high remanent polarisation (Y, La, Sr, Ba, Nd, Sm and Er) favour polar over monoclinic HfO2, at 6.25%, more than those with a low one (Al, Ga, In, Mg, Co and Ni): 42 of 42 pairs go the right way. This met our marks. The order within either group wasn't tested. Which way HfO2's phases move with more Y, Sr, Ba, Mg or Ce, against experiment: 5 of 6 go the right way. This met our marks. The wrong one is Mg's."], "members": [{"member": "n = 0 (Zr32O64)", "r²SCAN+rVV10": -34.2, "r²SCAN": -50.4, "PBEsol": -52.7, "LDA": -39.5, "HSE06": -62.7, "RPA@r²SCAN": -39.3}, {"member": "n = 1 (Zr30GeCeO64)", "r²SCAN+rVV10": -24.2, "r²SCAN": -40.6, "PBEsol": -42.6, "LDA": -29.3, "HSE06": -55.2}, {"member": "n = 2 (Zr28Ge2Ce2O64)", "note": "No value, as the monoclinic phase distorted past our own limits for counting it as that phase."}], "agreement": {"margin": 2.0, "all methods": {"on_each_member's_sign": {"agree": 2, "disagree": 0}, "on_each_pair's_order": {"agree": 1, "disagree": 0}}, "r²SCAN against r²SCAN+rVV10": {"on_each_member's_sign": {"agree": 2, "disagree": 0}, "on_each_pair's_order": {"agree": 1, "disagree": 0}, "mean_difference": -16.3, "mean_absolute_difference_as_percent_of_the_mean_size": 55.8, "mean_absolute_difference_in_changes_between_members_as_percent_of_their_mean_size": 2.0}, "PBEsol against r²SCAN+rVV10": {"on_each_member's_sign": {"agree": 2, "disagree": 0}, "on_each_pair's_order": {"agree": 1, "disagree": 0}, "mean_difference": -18.5, "mean_absolute_difference_as_percent_of_the_mean_size": 63.2, "mean_absolute_difference_in_changes_between_members_as_percent_of_their_mean_size": 1.0}, "LDA against r²SCAN+rVV10": {"on_each_member's_sign": {"agree": 2, "disagree": 0}, "on_each_pair's_order": {"agree": 1, "disagree": 0}, "mean_difference": -5.2, "mean_absolute_difference_as_percent_of_the_mean_size": 17.8, "mean_absolute_difference_in_changes_between_members_as_percent_of_their_mean_size": 2.0}, "HSE06 against r²SCAN+rVV10": {"on_each_member's_sign": {"agree": 2, "disagree": 0}, "on_each_pair's_order": {"agree": 1, "disagree": 0}, "mean_difference": -29.8, "mean_absolute_difference_as_percent_of_the_mean_size": 101.9, "mean_absolute_difference_in_changes_between_members_as_percent_of_their_mean_size": 25.0}}}, {"quantity": "the tetragonal (P4₂/nmc) phase's energy over the polar phase's, in meV per formula unit", "methods_and_checks": ["DFT, from structures that the learned potential PET-MAD proposed. Each semilocal functional has its own relaxations, and any other method is a single point on those of r²SCAN+rVV10. The nearest checks against measurements follow, for r²SCAN+rVV10. The tetragonal phase's energy over the monoclinic's at 0 K, against the heats of that change in hot HfO2 and ZrO2: 28% too high on 2 values (mark 30%); the change is 98% off. This missed our marks. Whether the dopants with which one lab found a high remanent polarisation (Y, La, Sr, Ba, Nd, Sm and Er) favour polar over monoclinic HfO2, at 6.25%, more than those with a low one (Al, Ga, In, Mg, Co and Ni): 42 of 42 pairs go the right way. This met our marks. The order within either group wasn't tested. Which way HfO2's phases move with more Y, Sr, Ba, Mg or Ce, against experiment: 5 of 6 go the right way. This met our marks. The wrong one is Mg's."], "members": [{"member": "n = 0 (Zr32O64)", "r²SCAN+rVV10": 26.8, "r²SCAN": 30.4, "PBEsol": 26.0, "LDA": 10.1, "HSE06": 31.7, "RPA@r²SCAN": 24.3}, {"member": "n = 1 (Zr30GeCeO64)", "r²SCAN+rVV10": -10.1, "r²SCAN": -5.2, "PBEsol": -7.9, "LDA": -28.6, "HSE06": -4.0}, {"member": "n = 2 (Zr28Ge2Ce2O64)", "note": "The polar phase isn't kept in r²SCAN.", "r²SCAN+rVV10": -57.4, "PBEsol": -53.4, "LDA": -75.2, "HSE06": -46.5}], "agreement": {"margin": 2.0, "all methods": {"on_each_member's_sign": {"agree": 3, "disagree": 0}, "on_each_pair's_order": {"agree": 3, "disagree": 0}}, "PBEsol against r²SCAN+rVV10": {"on_each_member's_sign": {"agree": 3, "disagree": 0}, "on_each_pair's_order": {"agree": 3, "disagree": 0}, "mean_difference": 1.8, "mean_absolute_difference_as_percent_of_the_mean_size": 7.4, "mean_absolute_difference_in_changes_between_members_as_percent_of_their_mean_size": 5.7}, "LDA against r²SCAN+rVV10": {"on_each_member's_sign": {"agree": 3, "disagree": 0}, "on_each_pair's_order": {"agree": 3, "disagree": 0}, "mean_difference": -17.7, "mean_absolute_difference_as_percent_of_the_mean_size": 56.2, "mean_absolute_difference_in_changes_between_members_as_percent_of_their_mean_size": 2.1}, "HSE06 against r²SCAN+rVV10": {"on_each_member's_sign": {"agree": 3, "disagree": 0}, "on_each_pair's_order": {"agree": 3, "disagree": 0}, "mean_difference": 7.3, "mean_absolute_difference_as_percent_of_the_mean_size": 23.2, "mean_absolute_difference_in_changes_between_members_as_percent_of_their_mean_size": 7.1}, "r²SCAN against r²SCAN+rVV10": {"on_each_member's_sign": {"agree": 2, "disagree": 0}, "on_each_pair's_order": {"agree": 1, "disagree": 0}, "mean_difference": 4.25, "mean_absolute_difference_as_percent_of_the_mean_size": 23.0, "mean_absolute_difference_in_changes_between_members_as_percent_of_their_mean_size": 3.5}}}, {"quantity": "the polar phase's gap, in eV", "methods_and_checks": ["DFT, from structures that the learned potential PET-MAD proposed. Each semilocal functional has its own relaxations, and any other method is a single point on those of r²SCAN+rVV10. The gap counts a defect's level. The nearest checks against measurements follow. The HSE06 gap, against a film of Hf0.5Zr0.5O2: 6% too high on 1 value (mark 10%). This met our marks."], "members": [{"member": "n = 0 (Zr32O64)", "r²SCAN+rVV10": 4.4, "r²SCAN": 4.4, "PBEsol": 3.87, "LDA": 3.9, "HSE06": 5.52, "G₀W₀@r²SCAN": 5.76}, {"member": "n = 1 (Zr30GeCeO64)", "r²SCAN+rVV10": 2.37, "r²SCAN": 2.33, "PBEsol": 2.09, "LDA": 2.15, "HSE06": 3.99}, {"member": "n = 2 (Zr28Ge2Ce2O64)", "note": "The polar phase isn't kept in r²SCAN.", "r²SCAN+rVV10": 2.38, "PBEsol": 2.1, "LDA": 2.15, "HSE06": 3.99}], "agreement": {"margin": 0.03, "all methods": {"on_each_member's_sign": {"agree": 3, "disagree": 0}, "on_each_pair's_order": {"agree": 2, "disagree": 0, "too_close_to_tell": 1}}, "PBEsol against r²SCAN+rVV10": {"on_each_member's_sign": {"agree": 3, "disagree": 0}, "on_each_pair's_order": {"agree": 2, "disagree": 0, "too_close_to_tell": 1}, "mean_difference": -0.363, "mean_absolute_difference_as_percent_of_the_mean_size": 11.9, "mean_absolute_difference_in_changes_between_members_as_percent_of_their_mean_size": 12.3}, "LDA against r²SCAN+rVV10": {"on_each_member's_sign": {"agree": 3, "disagree": 0}, "on_each_pair's_order": {"agree": 2, "disagree": 0, "too_close_to_tell": 1}, "mean_difference": -0.317, "mean_absolute_difference_as_percent_of_the_mean_size": 10.4, "mean_absolute_difference_in_changes_between_members_as_percent_of_their_mean_size": 13.8}, "HSE06 against r²SCAN+rVV10": {"on_each_member's_sign": {"agree": 3, "disagree": 0}, "on_each_pair's_order": {"agree": 2, "disagree": 0, "too_close_to_tell": 1}, "mean_difference": 1.45, "mean_absolute_difference_as_percent_of_the_mean_size": 47.5, "mean_absolute_difference_in_changes_between_members_as_percent_of_their_mean_size": 24.6}, "r²SCAN against r²SCAN+rVV10": {"on_each_member's_sign": {"agree": 2, "disagree": 0}, "on_each_pair's_order": {"agree": 1, "disagree": 0}, "mean_difference": -0.02, "mean_absolute_difference_as_percent_of_the_mean_size": 0.6, "mean_absolute_difference_in_changes_between_members_as_percent_of_their_mean_size": 2.0}}}, {"quantity": "the barrier to uniform reversal by the tetragonal structure, in meV per formula unit", "methods_and_checks": ["DFT, from structures that the learned potential PET-MAD proposed. Each semilocal functional has its own relaxations, and any other method is a single point on those of r²SCAN+rVV10. A barrier is its top over the starting state, so it leaves out the larger climb from any lower structure on the way. Barriers have no measured values. The nearest checks against measurements follow, for r²SCAN+rVV10. The steepest slope of a uniform reversal's energy against its polarisation, on the route where it's least, against the coercive fields along c of (111) HfO2 films with Ce, Y or Zr: 7.7 times as large on 5 values (mark 50%). This missed our marks. Films switch by nuclei and moving walls."], "members": [{"member": "n = 0 (Zr32O64)", "r²SCAN+rVV10": 42.2, "r²SCAN": 40.8, "PBEsol": 41.5, "LDA": 39.0, "HSE06": 41.1, "RPA@r²SCAN": 45.6}, {"member": "n = 1 (Zr30GeCeO64)", "note": "Its own record lists a doubt. In LDA the band by the tetragonal structure settled on another way than in r²SCAN+rVV10, so its top (22.5 meV per formula unit) isn't counted as this route's barrier.", "r²SCAN+rVV10": 18.7, "r²SCAN": 16.8, "PBEsol": 20.0, "HSE06": 15.8}, {"member": "n = 2 (Zr28Ge2Ce2O64)", "note": "No value, as the reversed state relaxed to a structure nearer to the tetragonal phase."}], "agreement": {"margin": 2.0, "all methods": {"on_each_member's_sign": {"agree": 2, "disagree": 0}, "on_each_pair's_order": {"agree": 1, "disagree": 0}}, "r²SCAN against r²SCAN+rVV10": {"on_each_member's_sign": {"agree": 2, "disagree": 0}, "on_each_pair's_order": {"agree": 1, "disagree": 0}, "mean_difference": -1.65, "mean_absolute_difference_as_percent_of_the_mean_size": 5.4, "mean_absolute_difference_in_changes_between_members_as_percent_of_their_mean_size": 2.1}, "PBEsol against r²SCAN+rVV10": {"on_each_member's_sign": {"agree": 2, "disagree": 0}, "on_each_pair's_order": {"agree": 1, "disagree": 0}, "mean_difference": 0.3, "mean_absolute_difference_as_percent_of_the_mean_size": 3.3, "mean_absolute_difference_in_changes_between_members_as_percent_of_their_mean_size": 8.5}, "HSE06 against r²SCAN+rVV10": {"on_each_member's_sign": {"agree": 2, "disagree": 0}, "on_each_pair's_order": {"agree": 1, "disagree": 0}, "mean_difference": -2.0, "mean_absolute_difference_as_percent_of_the_mean_size": 6.6, "mean_absolute_difference_in_changes_between_members_as_percent_of_their_mean_size": 7.7}}}, {"quantity": "the barrier to uniform reversal across the cation planes, in meV per formula unit", "methods_and_checks": ["DFT, from structures that the learned potential PET-MAD proposed. Each semilocal functional has its own relaxations, and any other method is a single point on those of r²SCAN+rVV10. A barrier is its top over the starting state, so it leaves out the larger climb from any lower structure on the way. Barriers have no measured values. The nearest checks against measurements follow, for r²SCAN+rVV10. The steepest slope of a uniform reversal's energy against its polarisation, on the route where it's least, against the coercive fields along c of (111) HfO2 films with Ce, Y or Zr: 7.7 times as large on 5 values (mark 50%). This missed our marks. Films switch by nuclei and moving walls."], "members": [{"member": "n = 0 (Zr32O64)", "r²SCAN+rVV10": 129.1, "r²SCAN": 142.4, "PBEsol": 134.8, "LDA": 130.7, "HSE06": 163.8, "RPA@r²SCAN": 144.0}, {"member": "n = 1 (Zr30GeCeO64)", "r²SCAN+rVV10": 133.5, "r²SCAN": 148.4, "PBEsol": 136.8, "LDA": 131.3, "HSE06": 169.9}, {"member": "n = 2 (Zr28Ge2Ce2O64)", "note": "No value, as the reversed state relaxed to a structure nearer to the tetragonal phase."}], "agreement": {"margin": 2.0, "all methods": {"on_each_member's_sign": {"agree": 2, "disagree": 0}, "on_each_pair's_order": {"agree": 0, "disagree": 0, "too_close_to_tell": 1}}, "r²SCAN against r²SCAN+rVV10": {"on_each_member's_sign": {"agree": 2, "disagree": 0}, "on_each_pair's_order": {"agree": 1, "disagree": 0}, "mean_difference": 14.1, "mean_absolute_difference_as_percent_of_the_mean_size": 10.7, "mean_absolute_difference_in_changes_between_members_as_percent_of_their_mean_size": 36.4}, "PBEsol against r²SCAN+rVV10": {"on_each_member's_sign": {"agree": 2, "disagree": 0}, "on_each_pair's_order": {"agree": 0, "disagree": 0, "too_close_to_tell": 1}, "mean_difference": 4.5, "mean_absolute_difference_as_percent_of_the_mean_size": 3.4, "mean_absolute_difference_in_changes_between_members_as_percent_of_their_mean_size": 54.5}, "LDA against r²SCAN+rVV10": {"on_each_member's_sign": {"agree": 2, "disagree": 0}, "on_each_pair's_order": {"agree": 0, "disagree": 0, "too_close_to_tell": 1}, "mean_difference": -0.3, "mean_absolute_difference_as_percent_of_the_mean_size": 1.4, "mean_absolute_difference_in_changes_between_members_as_percent_of_their_mean_size": 86.4}, "HSE06 against r²SCAN+rVV10": {"on_each_member's_sign": {"agree": 2, "disagree": 0}, "on_each_pair's_order": {"agree": 1, "disagree": 0}, "mean_difference": 35.6, "mean_absolute_difference_as_percent_of_the_mean_size": 27.1, "mean_absolute_difference_in_changes_between_members_as_percent_of_their_mean_size": 38.6}}}, {"quantity": "the barrier on the lowest free path found, in meV per formula unit", "methods_and_checks": ["DFT, from structures that the learned potential PET-MAD proposed. Each semilocal functional has its own relaxations, and any other method is a single point on those of r²SCAN+rVV10. A barrier is its top over the starting state, so it leaves out the larger climb from any lower structure on the way. On a free path the rows of atoms needn't reverse in step, so its barrier depends on the cell's size. The main method is r²SCAN+rVV10. The other methods have only the saddle that is highest in the main one. Barriers have no measured values. The nearest checks against measurements follow, for r²SCAN+rVV10. The steepest slope of a uniform reversal's energy against its polarisation, on the route where it's least, against the coercive fields along c of (111) HfO2 films with Ce, Y or Zr: 7.7 times as large on 5 values (mark 50%). This missed our marks. Films switch by nuclei and moving walls."], "members": [{"member": "n = 0 (Zr32O64)", "note": "Its rows are in step at its top.", "r²SCAN+rVV10": 42.2, "r²SCAN": 40.8, "PBEsol": 41.6, "LDA": 38.3, "HSE06": 40.9}, {"member": "n = 1 (Zr30GeCeO64)", "r²SCAN+rVV10": 13.5, "r²SCAN": 11.8, "PBEsol": 15.3, "LDA": 14.2, "HSE06": 10.4}, {"member": "n = 2 (Zr28Ge2Ce2O64)", "note": "No value, for a reason that its own record gives."}], "agreement": {"margin": 2.0, "all methods": {"on_each_member's_sign": {"agree": 2, "disagree": 0}, "on_each_pair's_order": {"agree": 1, "disagree": 0}}, "r²SCAN against r²SCAN+rVV10": {"on_each_member's_sign": {"agree": 2, "disagree": 0}, "on_each_pair's_order": {"agree": 1, "disagree": 0}, "mean_difference": -1.55, "mean_absolute_difference_as_percent_of_the_mean_size": 5.6, "mean_absolute_difference_in_changes_between_members_as_percent_of_their_mean_size": 1.0}, "PBEsol against r²SCAN+rVV10": {"on_each_member's_sign": {"agree": 2, "disagree": 0}, "on_each_pair's_order": {"agree": 1, "disagree": 0}, "mean_difference": 0.6, "mean_absolute_difference_as_percent_of_the_mean_size": 4.3, "mean_absolute_difference_in_changes_between_members_as_percent_of_their_mean_size": 8.4}, "LDA against r²SCAN+rVV10": {"on_each_member's_sign": {"agree": 2, "disagree": 0}, "on_each_pair's_order": {"agree": 1, "disagree": 0}, "mean_difference": -1.6, "mean_absolute_difference_as_percent_of_the_mean_size": 8.3, "mean_absolute_difference_in_changes_between_members_as_percent_of_their_mean_size": 16.0}, "HSE06 against r²SCAN+rVV10": {"on_each_member's_sign": {"agree": 2, "disagree": 0}, "on_each_pair's_order": {"agree": 1, "disagree": 0}, "mean_difference": -2.2, "mean_absolute_difference_as_percent_of_the_mean_size": 7.9, "mean_absolute_difference_in_changes_between_members_as_percent_of_their_mean_size": 6.3}}}, {"quantity": "the polarisation that reverses by the tetragonal structure, in μC/cm²", "methods_and_checks": ["DFT, from structures that the learned potential PET-MAD proposed. Each semilocal functional has its own relaxations, and any other method is a single point on those of r²SCAN+rVV10. The nearest checks against measurements follow, for r²SCAN+rVV10. The polarisation by the tetragonal route, against spontaneous ones inferred from Y-doped HfO2 films: 12% off on 3 values (mark 20%). This met our marks. That polarisation, against √3 times the remanent one of (111) HfO2 films with Ce, Y or Zr: 2.1 times as large on 5 values (mark 20%); the changes are 46% off; 2 of 2 go the right way. This missed our marks. A remanent value counts only the part of a film that is polar and switches."], "members": [{"member": "n = 0 (Zr32O64)", "r²SCAN+rVV10": 53.7, "r²SCAN": 51.7, "PBEsol": 54.5, "LDA": 56.4}, {"member": "n = 1 (Zr30GeCeO64)", "r²SCAN+rVV10": 47.4, "r²SCAN": 45.1, "PBEsol": 48.3, "LDA": 50.5}, {"member": "n = 2 (Zr28Ge2Ce2O64)", "note": "No value, as the reversed state relaxed to a structure nearer to the tetragonal phase."}], "agreement": {"margin": 0.3, "all methods": {"on_each_member's_sign": {"agree": 2, "disagree": 0}, "on_each_pair's_order": {"agree": 1, "disagree": 0}}, "r²SCAN against r²SCAN+rVV10": {"on_each_member's_sign": {"agree": 2, "disagree": 0}, "on_each_pair's_order": {"agree": 1, "disagree": 0}, "mean_difference": -2.15, "mean_absolute_difference_as_percent_of_the_mean_size": 4.3, "mean_absolute_difference_in_changes_between_members_as_percent_of_their_mean_size": 4.8}, "PBEsol against r²SCAN+rVV10": {"on_each_member's_sign": {"agree": 2, "disagree": 0}, "on_each_pair's_order": {"agree": 1, "disagree": 0}, "mean_difference": 0.85, "mean_absolute_difference_as_percent_of_the_mean_size": 1.7, "mean_absolute_difference_in_changes_between_members_as_percent_of_their_mean_size": 1.6}, "LDA against r²SCAN+rVV10": {"on_each_member's_sign": {"agree": 2, "disagree": 0}, "on_each_pair's_order": {"agree": 1, "disagree": 0}, "mean_difference": 2.9, "mean_absolute_difference_as_percent_of_the_mean_size": 5.7, "mean_absolute_difference_in_changes_between_members_as_percent_of_their_mean_size": 6.3}}}, {"quantity": "the polarisation that reverses across the cation planes, in μC/cm²", "methods_and_checks": ["DFT, from structures that the learned potential PET-MAD proposed. Each semilocal functional has its own relaxations, and any other method is a single point on those of r²SCAN+rVV10. The nearest checks against measurements follow, for r²SCAN+rVV10. The polarisation by the tetragonal route, against spontaneous ones inferred from Y-doped HfO2 films: 12% off on 3 values (mark 20%). This met our marks. That polarisation, against √3 times the remanent one of (111) HfO2 films with Ce, Y or Zr: 2.1 times as large on 5 values (mark 20%); the changes are 46% off; 2 of 2 go the right way. This missed our marks. A remanent value counts only the part of a film that is polar and switches."], "members": [{"member": "n = 0 (Zr32O64)", "r²SCAN+rVV10": 66.5, "r²SCAN": 67.8, "PBEsol": 66.2, "LDA": 66.1}, {"member": "n = 1 (Zr30GeCeO64)", "r²SCAN+rVV10": 72.1, "r²SCAN": 73.7, "PBEsol": 71.7, "LDA": 71.4}, {"member": "n = 2 (Zr28Ge2Ce2O64)", "note": "No value, as the reversed state relaxed to a structure nearer to the tetragonal phase."}], "agreement": {"margin": 0.3, "all methods": {"on_each_member's_sign": {"agree": 2, "disagree": 0}, "on_each_pair's_order": {"agree": 1, "disagree": 0}}, "r²SCAN against r²SCAN+rVV10": {"on_each_member's_sign": {"agree": 2, "disagree": 0}, "on_each_pair's_order": {"agree": 1, "disagree": 0}, "mean_difference": 1.45, "mean_absolute_difference_as_percent_of_the_mean_size": 2.1, "mean_absolute_difference_in_changes_between_members_as_percent_of_their_mean_size": 5.4}, "PBEsol against r²SCAN+rVV10": {"on_each_member's_sign": {"agree": 2, "disagree": 0}, "on_each_pair's_order": {"agree": 1, "disagree": 0}, "mean_difference": -0.35, "mean_absolute_difference_as_percent_of_the_mean_size": 0.5, "mean_absolute_difference_in_changes_between_members_as_percent_of_their_mean_size": 1.8}, "LDA against r²SCAN+rVV10": {"on_each_member's_sign": {"agree": 2, "disagree": 0}, "on_each_pair's_order": {"agree": 1, "disagree": 0}, "mean_difference": -0.55, "mean_absolute_difference_as_percent_of_the_mean_size": 0.8, "mean_absolute_difference_in_changes_between_members_as_percent_of_their_mean_size": 5.4}}}]}